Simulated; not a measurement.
{"formula": "C8H14ClGaN6S2", "space_group": "P-1", "property": "point defect", "of": {"defect": "O on Cl's site"}, "method": {"name": "r²SCAN+rVV10 supercell at one k-point, searched from several starting structures in PBEsol, relaxed in VASP, given its energies by single points in our DFT code, corrected for its size, and set against HSE06's band edges", "program": "VASP 6.6.1 for the supercells' structures, with our DFT code for their energies, our DFT code for the band edges and the permittivity, and pydefect 0.10.1 for the correction", "known_error": "Twenty-four acceptors' levels were 0.26 eV from measured ones on average, and mostly too deep; formation energies were 0.5 eV off for Schottky and Frenkel pairs, nearly all in halides, and a like calculation of neutral oxygen vacancies was 0.8 eV off. All those tests but the oxygen vacancies' had VASP's energies for the supercells, and not our DFT code's. The cells weren't relaxed again in our DFT code, which would usually change the energies only slightly."}, "notes": ["Charges from +1 to −1 were calculated, in a supercell of 192 atoms whose images lie 13.2 Å apart. There, at one mean-value k-point, away from Γ, VASP relaxed eight defect structures with PBEsol, and then, with r²SCAN+rVV10, the best at each charge that the defect held. A relaxation stops, often at its first step in the second functional, once it is predicted to gain under 4 meV more in the first or 8 meV in the second, and that gain is counted. One that runs out of steps may have up to 50 meV left. The size correction (after Kumagai and Oba) uses a static permittivity of 3.3 to 5.5 by axis.", "Only the nearest neighbours are listed, so longer bonds may be left out."], "caution": "Some of these results are doubtful; see the notes after them.", "values": {"host_band_gap_eV": 2.27, "stable_charges": [0, -1], "transition_levels": [{"charges": "0/-1", "above_valence_band_eV": 0.71, "below_conduction_band_eV": 1.56}], "formation_energy_with_fermi_level_at_valence_band_top_eV": {"0": 1.94, "-1": 2.65}, "formation_energy_with_fermi_level_in_mid_gap_eV": 1.52, "growth_for_these_energies": {"chemical_potentials_from_elements_at_0_K_eV": {"O": -2.56, "Cl": -2.34}, "in_equilibrium_with": ["the phases into which the crystal would decompose, in its place", "elemental C", "solid C₃H₆N₆", "solid NH₄Cl from the Materials Project", "solid NH₃ from the Materials Project", "solid NH₄CH₂O₂N from the Materials Project"]}, "unpaired_electrons": {"0": 1, "-1": 0}}, "structure": {"cell": {"a": 7.432, "b": 8.3, "c": 12.78, "alpha": 71.93, "beta": 87.4, "gamma": 63.33}, "sites": [["Ga", "2i", 0.0586, 0.1718, 0.1995], ["C", "2i", 0.0292, 0.8267, 0.2345], ["C", "2i", 0.0585, 0.3017, 0.7665], ["C", "2i", 0.2068, 0.7694, 0.3089], ["C", "2i", 0.2396, 0.7585, 0.9803], ["C", "2i", 0.237, 0.1644, 0.5373], ["C", "2i", 0.3285, 0.5693, 0.3809], ["C", "2i", 0.4687, 0.0165, 0.3213], ["C", "2i", 0.4913, 0.7768, 0.0878], ["N", "2i", 0.0433, 1.0002, 0.8347], ["N", "2i", 0.1962, 0.9326, 0.913], ["N", "2i", 0.2557, 0.9044, 0.3017], ["N", "2i", 0.3672, 0.9997, 0.6288], ["N", "2i", 0.3829, 0.6809, 0.0655], ["N", "2i", 0.4246, 0.8716, 0.357], ["H", "2i", 0.0151, 0.561, 0.2983], ["H", "2i", 0.0483, 0.325, 0.8468], ["H", "2i", 0.123, 0.1344, 0.509], ["H", "2i", 0.1629, 0.2917, 0.5626], ["H", "2i", 0.2199, 0.2324, 0.7572], ["H", "2i", 0.2653, 0.5416, 0.4598], ["H", "2i", 0.3238, 0.1934, 0.4693], ["H", "2i", 0.3288, 0.8921, 0.6574], ["H", "2i", 0.3307, 0.4693, 0.3414], ["H", "2i", 0.3847, 0.9179, 0.0907], ["H", "2i", 0.4176, 0.3101, 0.8326], ["H", "2i", 0.4258, 0.5439, 0.1117], ["H", "2i", 0.41, 0.2062, 0.9762], ["H", "2i", 0.4825, 0.543, 0.399], ["S", "2i", 0.1228, 0.6208, 0.97], ["S", "2i", 0.3332, 0.229, 0.2114], ["Cl", "2i", 0.1532, 0.7201, 0.6782]], "relaxed_in": "r²SCAN+rVV10", "starting_structure": "a measured one from the Crystallography Open Database"}, "ground_state": {"method": "r²SCAN+rVV10", "program": "our DFT code", "energy_above_hull_meV_per_atom": 221, "magnetic_order": "none"}, "notes_on_the_results": {"notes": ["Aligned by the mean electrostatic potential, HSE06's valence-band top lies 0.36 eV below r²SCAN+rVV10's, and its conduction-band bottom 0.30 eV above r²SCAN+rVV10's, whose gap is 1.61 eV with the supercell's settings. Unless it is said below, a deep level stays put while those edges move, so its depth changes by that edge's shift.", "The formation energies and levels are from single points in our DFT code with r²SCAN+rVV10, at the same k-point, on the structures that VASP relaxed: the perfect cell's and the defect's at charges of +1, 0 and −1. The elements' energies are our DFT code's too, as the chemical potentials are. The structures, the spins, the orbitals that decide which states count and the relaxation that follows a capture are VASP's. So are r²SCAN's own gap and band edges above.", "At a charge of 0 the hole has a wide orbital made of the band's own states, so that hole's energy is counted from the valence-band top, and moves with it from r²SCAN to HSE06.", "At a charge of −1, it has 1 H at 0.99 Å and 1 Ga at 1.82 Å, where Cl had 1 Ga at 2.26 Å and 1 H at 2.28 Å, and lies 0.3 Å off the site, and one H atom has moved 1.1 Å towards the defect's site. At a charge of 0, with one unpaired electron and 64% of the atoms' spin on four N and one C, it has 1 H at 0.98 Å and 1 Ga at 1.83 Å, where Cl had 1 Ga at 2.26 Å and 1 H at 2.28 Å, and one H atom has moved 1.2 Å towards the defect's site.", "By these energies the crystal can't form from Cl₂, H₂ and N₂ at 1000 K and 1 bar (−1.20 eV for Cl, −0.71 eV for H and −1.03 eV for N), so, of the growths that its competing phases allow, the one that needs the least of those gases is taken, whether or not it is the best. These energies put the crystal 221 meV per atom above its competing phases of other formulas, so it is taken as level with them, which narrows the chemical potentials' range or fixes them.", "The following capture's numbers are only for information, and aren't settled, since a carrier has a wide orbital, which so small a cell confines. At a charge of 0 the defect can capture an electron from the conduction-band bottom, which frees 1.56 eV. The atoms then move, by 1.3 amu^½ Å in mass-weighted distance, and give 0.21 eV to phonons, so the emission peaks at 1.35 eV. Of that relaxation, 0.07 eV is the correction for the cell's size, mostly for the ions' polarisation beyond it. The motion and its forces are only those within the cell. By the forces that set off that motion, the phonons' mean energy is 137 meV, and so the Huang–Rhys factor is 1.5. That makes the band 0.40 eV wide at half its height in the cold, and 0.40 eV at 300 K. The two states' parabolas cross 2.2 eV up, which is the classical barrier to capture without light. Any error in HSE06's gap passes into these energies.", "With the Fermi level at the valence-band top, the formation energy is 2.22 eV at a charge of +1. By these runs that charge is never stable, and in a larger cell the defect may not keep it.", "No growth is in equilibrium with so unstable a crystal. Its own atoms' chemical potentials are on average 0.22 eV higher than those that are used, and one element's may be many times that, which would shift the formation energies, but not the levels.", "The remaining notes are on the crystal's structure and ground state.", "Its volume ends 5% smaller than in the measured structure from which it began. The calculation leaves out thermal and zero-point expansion.", "In our tests on crystals of molecules, so narrow a gap in r²SCAN+rVV10 was typically 25 to 40% narrower than HSE06's, which may itself be too narrow."]}, "run_times": {"this_property": ["Our DFT code, r²SCAN single point, 2 runs (64 atoms): 10 s (18 k-points) and 33 s (75 k-points) on 16 vCPUs (Intel Xeon).", "Our DFT code, r²SCAN single point with band energies, 3 runs (64 atoms): from 30 s (18 k-points, bands at 38 k-points) to 63 s (18 k-points, bands at 95 k-points) on 16 vCPUs (Intel Xeon), summing to 2.2 min.", "Our DFT code, HSE06 single point with band energies (64 atoms, 18 k-points, bands at 2 k-points): 6.1 min on 32 vCPUs (Intel Xeon).", "Our DFT code, r²SCAN DFPT Γ-point phonons, permittivity and Born charges with their ground state (64 atoms, 24 k-points, further k-points of its own for the field's response): 3.7 min on 16 vCPUs (AMD EPYC).", "pydefect, finite-size charge corrections, 14 runs: 2 to 4 s each on 4 vCPUs (AMD EPYC), summing to 36 s.", "Our DFT code, r²SCAN+rVV10 single point, 4 runs (192 atoms, 1 k-point): from 1.8 min to 4.0 min (spin-polarised) on 4 vCPUs (Intel Xeon), summing to 10 min.", "Our DFT code, r²SCAN+rVV10 single point with band energies (64 atoms, 32 k-points, bands at 4 k-points): 2.1 min on 4 vCPUs (Intel Xeon).", "Its runs, timed or not, include those on the perfect crystal, and any on an element, but not those behind its hull of competing phases."]}}